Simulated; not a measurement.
{"formula": "C20H10F2N2O2", "space_group": "P-1", "property": "Bader charges", "method": {"name": "r²SCAN+rVV10, with Bader's analysis of the density", "program": "our DFT code", "known_error": "In our tests on over 100 crystals, our DFT code's and VASP's mean charges of an element differed by 0.01 e in the median, and by about 0.3 e at most, in perchlorates, where our DFT code's match a calculation with all the electrons."}, "notes": ["Sites are numbered by element in the order of the structure's list, and are given only where an element's atoms differ by 0.05 e or more.", "A Bader charge is not an oxidation state: in a salt it's usually smaller, and in an alloy it also counts how the atoms share the space.", "Our own script averages the atoms' charges, and gives any maximum of the density on a bond between two like atoms of a non-metal or metalloid to those atoms.", "The remaining notes are on the crystal's structure and ground state.", "In a crystal of molecules, the gap in r²SCAN+rVV10 was typically 35 to 45% narrower than by G₀W₀ in our tests."], "structure": {"cell": {"a": 6.849, "b": 7.443, "c": 8.296, "alpha": 108.5, "beta": 93.32, "gamma": 111.17}, "sites": [["C", "2i", 0.0596, 0.1546, 0.4293], ["C", "2i", 0.1539, 0.9564, 0.5742], ["C", "2i", 0.2147, 0.1098, 0.5039], ["C", "2i", 0.2203, 0.8485, 0.0526], ["C", "2i", 0.2322, 0.9234, 0.9203], ["C", "2i", 0.2595, 0.5975, 0.1671], ["C", "2i", 0.262, 0.6718, 0.029], ["C", "2i", 0.2844, 0.8288, 0.7645], ["C", "2i", 0.3116, 0.5728, 0.873], ["C", "2i", 0.3233, 0.6523, 0.7423], ["H", "2i", 0.106, 0.2756, 0.3756], ["H", "2i", 0.1834, 0.9278, 0.1728], ["H", "2i", 0.3405, 0.4346, 0.8548], ["H", "2i", 0.3829, 0.1936, 0.5095], ["H", "2i", 0.3623, 0.5795, 0.6207], ["O", "2i", 0.316, 0.9148, 0.6409], ["N", "2i", 0.263, 0.5391, 0.2805], ["F", "2i", 0.2003, 0.0967, 0.9431]], "relaxed_in": "r²SCAN+rVV10", "starting_structure": "a measured one from the Crystallography Open Database"}, "values": {"mean_charges_e": {"C": 0.26, "H": 0.11, "O": -1.18, "N": -1.28, "F": -0.69}, "charges_of_unlike_sites_e": {"C1": -0.02, "C2": 0.44, "C3": -0.01, "C4": 0.05, "C5": 0.53, "C6": 0.93, "C7": 0.1, "C8": 0.57, "C9": 0.02, "C10": 0.02}, "mean_basin_volumes_Å3": {"C": 10.0, "H": 6.0, "O": 14.1, "N": 22.3, "F": 15.2}}, "ground_state": {"method": "r²SCAN+rVV10", "program": "our DFT code", "energy_above_hull_meV_per_atom": 369, "magnetic_order": "none"}, "notes_on_the_results": {"notes": ["The remaining notes are on the crystal's structure and ground state.", "Its volume ends 7% smaller than in the measured structure from which it began. The calculation leaves out thermal and zero-point expansion."]}, "run_times": {"this_property": ["Our DFT code, r²SCAN+rVV10 single point with Bader charges (36 atoms, 120 k-points): 24 s on 16 vCPUs (AMD EPYC)."]}}